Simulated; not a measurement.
{"material": "amorphous Mg₀.₇Ta₀.₃O₁.₄₅ on GaN", "family": "amorphous insulators on GaN and silicon carbide", "design": {"channel": "GaN", "host": "Mg", "guest": "Ta", "share": 0.3, "nitrogen": 0}, "what": "one cell of amorphous Mg₀.₇Ta₀.₃O₁.₄₅", "formula": "Mg33Ta14O68", "method": "Quenched from the melt with the learned potential PET-MAD, which also gave the vibrations, and relaxed with its cell in r²SCAN (our DFT code). The gap with vibrations is from one snapshot, so its difference from the gap at rest is noisy. A gap is at Γ. It passes over one filled level for every 20 anions, and up to as many empty ones that are spread over fewer than ten atoms. The optical permittivity is from r²SCAN in VASP.", "check_against_measurements": {"summary": "Barriers for holes were compared with 18 photoemission values from three groups, mostly of simple oxides on GaN. A change of insulator within one group's values was 0.63 eV off, against 1.03 eV for predicting no change, but among the metal oxides alone it was hardly better than predicting no change. Barriers for electrons failed the same check (1.6 eV off, no better than no change), and oxynitrides, the interface's own dipole and the other properties are unchecked.", "properties": {"barrier for holes": {"bar": "missed, with an error in a change of 0.63 eV, where 0.5 was allowed and predicting no change gives 1.03", "least_change_taken_as_resolved": "0.65 eV"}}, "failed": {"barrier for electrons": "an error in a change of 1.63 eV, against a bar of 0.50 and 1.60 for predicting no change"}}, "known_limit": "Against 12 measured cases on GaN and SiC, ten of this method's conduction edges were within about 0.8 eV, as often high as low. MgO's was about 3 eV too low, and that of an oxide of Al and Ti 1.5 eV too high. So a change in the barrier for electrons between insulators was no better than predicting none.", "caveats": ["By our own rule, a cell is partly crystallised if its cations' strongest Bragg peak is over half a perfect crystal's. Glassy ones have 0.15 to 0.4 of it, and some lie between.", "The hybrid's gaps of these glasses can miss those of real films by about 2 eV either way. Silica's is 9.9 eV against a measured 8.9 (Afanas'ev and Stesmans, 2000), and MgO's barriers on GaN are 2.3 eV for holes and 0.1 for electrons, against a measured 1.2 and 2.8 (Supardan and colleagues, 2019)."], "quench_ps": 14.7, "partly_crystallised": false, "density_g_cm3": 5.414, "optical_permittivity_zz": 3.436, "gap_ev": {"r2scan": 4.282, "hse06": 5.426, "dielectric_dependent_pbe0": 6.594, "dielectric_dependent_pbe0_with_vibrations": 6.175}, "cations": {"Mg": {"anions_around": 5.0, "median_bond_angstrom": 2.039}, "Ta": {"anions_around": 5.857, "median_bond_angstrom": 1.981}}, "largest_force_left_ev_angstrom": 0.034, "structure_from_learned_potential": {"lattice_angstrom": [[11.073, 0.0, 0.0], [0.0, 11.073, 0.0], [0.0, 0.0, 11.073]], "sites_fractional": [["O", 0.5167, 0.4445, 0.5128], ["O", 0.4196, 0.2096, 0.5926], ["O", 0.6858, 0.6358, 0.1277], ["O", 0.3733, 0.0285, 0.0224], ["Mg", 0.4475, 0.9391, 0.1714], ["Mg", 0.593, 0.4917, 0.1454], ["Mg", 0.594, 0.8913, 0.4345], ["Mg", 0.5307, 0.7011, 0.6484], ["O", 0.0257, 0.5875, 0.5197], ["Ta", 0.0869, 0.034, 0.7721], ["O", 0.3181, 0.9287, 0.5364], ["Mg", 0.9372, 0.4372, 0.5627], ["Ta", 0.5655, 0.2287, 0.2069], ["O", 0.8399, 0.2776, 0.9265], ["Mg", 0.2273, 0.4138, 0.2476], ["Ta", 0.1001, 0.8598, 0.1516], ["Mg", 0.4858, 0.1588, 0.9184], ["O", 0.0296, 0.0639, 0.409], ["O", 0.2132, 0.2522, 0.1674], ["Mg", 0.9559, 0.7827, 0.9047], ["O", 0.4362, 0.7443, 0.0101], ["Mg", 0.3624, 0.4158, 0.0236], ["O", 0.7231, 0.0335, 0.7454], ["Mg", 0.6663, 0.7511, 0.9963], ["O", 0.4581, 0.3528, 0.1734], ["O", 0.247, 0.9542, 0.7905], ["Mg", 0.33, 0.6673, 0.1525], ["Ta", 0.0779, 0.6232, 0.3547], ["O", 0.8905, 0.7899, 0.4961], ["O", 0.7217, 0.0886, 0.241], ["O", 0.1998, 0.1589, 0.6717], ["O", 0.0322, 0.7007, 0.2072], ["O", 0.093, 0.3954, 0.9106], ["Mg", 0.9425, 0.1603, 0.5358], ["O", 0.1658, 0.6878, 0.6876], ["O", 0.4766, 0.5417, 0.7239], ["O", 0.8133, 0.0499, 0.0214], ["O", 0.1212, 0.7829, 0.4384], ["O", 0.718, 0.3555, 0.2006], ["Mg", 0.8498, 0.1056, 0.8525], ["Mg", 0.8033, 0.212, 0.0919], ["Mg", 0.2909, 0.5638, 0.7051], ["O", 0.6148, 0.8886, 0.1069], ["Ta", 0.7766, 0.9438, 0.1428], ["O", 0.4583, 0.102, 0.2457], ["O", 0.5639, 0.2654, 0.7893], ["O", 0.1439, 0.0323, 0.145], ["O", 0.609, 0.6177, 0.3931], ["Mg", 0.3163, 0.8013, 0.4005], ["O", 0.7323, 0.8269, 0.3243], ["Mg", 0.4664, 0.3697, 0.6717], ["Mg", 0.6595, 0.356, 0.912], ["Ta", 0.2406, 0.141, 0.043], ["O", 0.2558, 0.8255, 0.2139], ["O", 0.6127, 0.2145, 0.035], ["O", 0.3057, 0.4022, 0.4179], ["O", 0.9756, 0.6088, 0.9446], ["O", 0.4081, 0.7628, 0.7662], ["Mg", 0.3479, 0.0572, 0.6673], ["Mg", 0.7872, 0.9027, 0.6312], ["O", 0.253, 0.1563, 0.4206], ["Ta", 0.8905, 0.3925, 0.2603], ["O", 0.925, 0.4598, 0.7357], ["Mg", 0.2756, 0.8238, 0.6722], ["O", 0.902, 0.7472, 0.7268], ["O", 0.3033, 0.5587, 0.8836], ["O", 0.4592, 0.5821, 0.2422], ["O", 0.5226, 0.4842, 0.9756], ["Ta", 0.603, 0.1282, 0.6739], ["O", 0.6611, 0.7874, 0.5649], ["O", 0.6986, 0.2427, 0.5933], ["O", 0.6276, 0.6948, 0.8315], ["Mg", 0.7095, 0.1368, 0.4252], ["Mg", 0.5912, 0.731, 0.2414], ["O", 0.2463, 0.6089, 0.3377], ["O", 0.13, 0.1405, 0.9136], ["Mg", 0.9046, 0.9366, 0.3902], ["O", 0.0692, 0.3095, 0.5303], ["O", 0.9074, 0.46, 0.1032], ["O", 0.114, 0.8109, 0.998], ["O", 0.075, 0.9166, 0.63], ["Mg", 0.7803, 0.5989, 0.7492], ["Mg", 0.3937, 0.9001, 0.8849], ["Ta", 0.4687, 0.6235, 0.882], ["Mg", 0.4394, 0.1407, 0.4257], ["Mg", 0.1456, 0.5573, 0.9702], ["Mg", 0.0934, 0.1545, 0.2751], ["O", 0.817, 0.0305, 0.5078], ["O", 0.4718, 0.8403, 0.3191], ["O", 0.2772, 0.39, 0.6767], ["Ta", 0.9222, 0.4366, 0.9032], ["Mg", 0.1981, 0.2949, 0.8145], ["O", 0.8456, 0.3467, 0.4288], ["O", 0.8661, 0.5861, 0.3303], ["Mg", 0.6794, 0.3848, 0.4863], ["O", 0.06, 0.4526, 0.3082], ["O", 0.9689, 0.9544, 0.8564], ["O", 0.5878, 0.2563, 0.3766], ["O", 0.9416, 0.9227, 0.2156], ["O", 0.4796, 0.0398, 0.7843], ["Mg", 0.1659, 0.9982, 0.4867], ["Ta", 0.7609, 0.674, 0.4419], ["O", 0.3335, 0.2587, 0.9419], ["O", 0.9663, 0.1408, 0.7119], ["O", 0.8323, 0.805, 0.0359], ["Ta", 0.0276, 0.7467, 0.6068], ["O", 0.2461, 0.5187, 0.1085], ["O", 0.9445, 0.2415, 0.2143], ["Mg", 0.8668, 0.6363, 0.1113], ["Ta", 0.2339, 0.2831, 0.5382], ["Ta", 0.4265, 0.5412, 0.4101], ["O", 0.7686, 0.5536, 0.5674], ["O", 0.5689, 0.0444, 0.5181], ["O", 0.7575, 0.4994, 0.8936], ["O", 0.3895, 0.6669, 0.5193]]}, "structure_after_r2scan": {"lattice_angstrom": [[11.178, 0.027, 0.127], [0.027, 10.947, -0.011], [0.127, -0.011, 11.089]], "sites_fractional": [["O", 0.5137, 0.4409, 0.5147], ["O", 0.4356, 0.204, 0.6058], ["O", 0.6851, 0.6319, 0.1263], ["O", 0.3723, 0.0279, 0.026], ["Mg", 0.4449, 0.9344, 0.1708], ["Mg", 0.5909, 0.4883, 0.1475], ["Mg", 0.5786, 0.8857, 0.4331], ["Mg", 0.531, 0.7015, 0.6541], ["O", 0.0237, 0.5892, 0.5152], ["Ta", 0.0857, 0.0379, 0.7709], ["O", 0.3212, 0.9281, 0.5378], ["Mg", 0.932, 0.4412, 0.5592], ["Ta", 0.565, 0.2231, 0.211], ["O", 0.8397, 0.2771, 0.9255], ["Mg", 0.2299, 0.408, 0.2487], ["Ta", 0.0964, 0.8563, 0.1459], ["Mg", 0.49, 0.1576, 0.9225], ["O", 0.0458, 0.073, 0.4064], ["O", 0.2105, 0.2473, 0.1669], ["Mg", 0.9569, 0.7819, 0.9021], ["O", 0.4328, 0.7451, 0.0141], ["Mg", 0.3643, 0.4137, 0.0265], ["O", 0.7241, 0.0327, 0.7414], ["Mg", 0.6691, 0.7495, 0.9957], ["O", 0.4554, 0.3467, 0.1763], ["O", 0.2463, 0.9577, 0.7921], ["Mg", 0.3288, 0.6663, 0.1597], ["Ta", 0.0776, 0.6212, 0.3499], ["O", 0.8831, 0.7909, 0.5001], ["O", 0.7196, 0.0909, 0.2389], ["O", 0.2021, 0.162, 0.6688], ["O", 0.0292, 0.6963, 0.2033], ["O", 0.093, 0.3981, 0.9076], ["Mg", 0.9466, 0.1691, 0.5307], ["O", 0.1633, 0.6871, 0.6823], ["O", 0.483, 0.5403, 0.7278], ["O", 0.8121, 0.0463, 0.0221], ["O", 0.1069, 0.7906, 0.4317], ["O", 0.7175, 0.3586, 0.204], ["Mg", 0.8466, 0.1028, 0.8503], ["Mg", 0.8001, 0.2108, 0.0903], ["Mg", 0.2984, 0.5713, 0.7043], ["O", 0.6159, 0.8861, 0.1112], ["Ta", 0.7759, 0.9417, 0.1466], ["O", 0.4631, 0.0942, 0.2534], ["O", 0.5682, 0.266, 0.7956], ["O", 0.1322, 0.0306, 0.1282], ["O", 0.6072, 0.6127, 0.3941], ["Mg", 0.3066, 0.7987, 0.4022], ["O", 0.7226, 0.8209, 0.3246], ["Mg", 0.4695, 0.3689, 0.6772], ["Mg", 0.6629, 0.358, 0.9129], ["Ta", 0.2393, 0.1408, 0.0374], ["O", 0.2482, 0.829, 0.2096], ["O", 0.615, 0.2153, 0.0387], ["O", 0.3046, 0.4084, 0.4178], ["O", 0.9754, 0.6078, 0.9435], ["O", 0.4001, 0.7583, 0.768], ["Mg", 0.3508, 0.059, 0.6747], ["Mg", 0.7788, 0.9092, 0.6172], ["O", 0.2715, 0.1629, 0.432], ["Ta", 0.8851, 0.3936, 0.2581], ["O", 0.924, 0.4594, 0.7323], ["Mg", 0.2719, 0.8257, 0.6745], ["O", 0.9042, 0.7439, 0.7273], ["O", 0.3053, 0.5552, 0.8843], ["O", 0.4585, 0.5782, 0.2437], ["O", 0.5227, 0.4834, 0.9788], ["Ta", 0.6028, 0.1313, 0.6742], ["O", 0.6542, 0.7874, 0.5627], ["O", 0.6972, 0.2468, 0.5944], ["O", 0.6233, 0.6981, 0.8324], ["Mg", 0.7165, 0.137, 0.423], ["Mg", 0.5887, 0.7261, 0.2403], ["O", 0.2453, 0.6184, 0.3385], ["O", 0.1306, 0.1467, 0.9091], ["Mg", 0.9333, 0.9358, 0.3981], ["O", 0.0703, 0.3167, 0.5301], ["O", 0.9088, 0.458, 0.1018], ["O", 0.1148, 0.801, 0.994], ["O", 0.0783, 0.9193, 0.6284], ["Mg", 0.78, 0.5987, 0.7468], ["Mg", 0.391, 0.8996, 0.8857], ["Ta", 0.4672, 0.6225, 0.8864], ["Mg", 0.4494, 0.1428, 0.4353], ["Mg", 0.146, 0.559, 0.9737], ["Mg", 0.0776, 0.1503, 0.2558], ["O", 0.8303, 0.0359, 0.5003], ["O", 0.4618, 0.8304, 0.3168], ["O", 0.2826, 0.3932, 0.676], ["Ta", 0.924, 0.4369, 0.8992], ["Mg", 0.2024, 0.2988, 0.8144], ["O", 0.8477, 0.3399, 0.4291], ["O", 0.861, 0.5821, 0.3292], ["Mg", 0.6796, 0.3886, 0.4866], ["O", 0.0598, 0.451, 0.3041], ["O", 0.9708, 0.9561, 0.8582], ["O", 0.59, 0.2563, 0.378], ["O", 0.9389, 0.9226, 0.2202], ["O", 0.4816, 0.0366, 0.7892], ["Mg", 0.1782, 0.0152, 0.4914], ["Ta", 0.757, 0.6769, 0.4395], ["O", 0.3352, 0.2591, 0.9393], ["O", 0.968, 0.1435, 0.7089], ["O", 0.834, 0.8033, 0.0373], ["Ta", 0.0269, 0.7482, 0.6047], ["O", 0.2465, 0.5173, 0.1112], ["O", 0.9364, 0.2394, 0.2087], ["Mg", 0.865, 0.6339, 0.1076], ["Ta", 0.2318, 0.2916, 0.5392], ["Ta", 0.4291, 0.5416, 0.4136], ["O", 0.7657, 0.5525, 0.5665], ["O", 0.5799, 0.0411, 0.5169], ["O", 0.7601, 0.5041, 0.8958], ["O", 0.3855, 0.6644, 0.5259]]}, "run_times": ["r²SCAN and HSE06 on the channel's crystal in our DFT code (4 atoms): 11 s on 16 vCPUs (Intel Xeon).", "melt, quench and vibrations of the glass with PET-MAD, 6 runs (115 atoms): 2,219 to 2,625 s each on 4 vCPUs (AMD EPYC).", "r²SCAN relaxation of the glass in our DFT code, 6 runs (115 atoms): 159 to 523 s each on 16 vCPUs (AMD EPYC).", "levels of the glass in our DFT code, once with HSE06 and twice with dielectric-dependent PBE0, 6 runs (115 atoms): 299 to 588 s each on 16 vCPUs (AMD EPYC).", "melt and quench of the insulator on the channel with PET-MAD, 10 runs (292 atoms): 970 to 1,974 s each on 16 vCPUs (AMD EPYC, Intel Xeon).", "r²SCAN relaxation of the stack in our DFT code, 10 runs (382 atoms): 326 to 544 s each on 16 vCPUs (AMD EPYC)."]}